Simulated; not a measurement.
{"formula": "TiNb2O7", "space_group": "Cm", "property": "Bader charges", "method": {"name": "r²SCAN, with Bader's analysis of the density", "program": "our DFT code", "known_error": "In our tests on over 100 crystals, our DFT code's and VASP's mean charges of an element differed by 0.01 e in the median, and by about 0.3 e at most, in perchlorates, where our DFT code's match a calculation with all the electrons."}, "notes": ["Sites are numbered by element in the order of the structure's list, and are given only where an element's atoms differ by 0.05 e or more.", "A Bader charge is not an oxidation state: in a salt it's usually smaller, and in an alloy it also counts how the atoms share the space.", "Our own script averages the atoms' charges, and gives any maximum of the density on a bond between two like atoms of a non-metal or metalloid to those atoms.", "The remaining notes are on the crystal's structure and ground state.", "The gap in r²SCAN is typically 20 to 30% too narrow, by our tests."], "structure": {"cell": {"a": 20.558, "b": 3.809, "c": 11.908, "beta": 120.61}, "sites": [["Ti", "2a", 0, 0, 0], ["Ti", "2a", 0.2161, 0, 0.728], ["Ti", "2a", 0.5937, 0, 0.725], ["Nb", "2a", 0.1106, 0, 0.3647], ["Nb", "2a", 0.1772, 0, 0.9891], ["Nb", "2a", 0.2931, 0, 0.3643], ["Nb", "2a", 0.3684, 0, 0.9897], ["Nb", "2a", 0.4126, 0, 0.7351], ["Nb", "2a", 0.4772, 0, 0.3646], ["O", "2a", 0.0013, 0, 0.3614], ["O", "2a", 0.0431, 0, 0.1683], ["O", "2a", 0.0839, 0, 0.9817], ["O", "2a", 0.1198, 0, 0.7646], ["O", "2a", 0.1669, 0, 0.5494], ["O", "2a", 0.193, 0, 0.3443], ["O", "2a", 0.2432, 0, 0.163], ["O", "2a", 0.2675, 0, 0.9433], ["O", "2a", 0.3165, 0, 0.7797], ["O", "2a", 0.3437, 0, 0.5578], ["O", "2a", 0.3922, 0, 0.3744], ["O", "2a", 0.4184, 0, 0.17], ["O", "2a", 0.4667, 0, 0.9569], ["O", "2a", 0.5035, 0, 0.7405], ["O", "2a", 0.5424, 0, 0.5525], ["O", "2a", 0.5832, 0, 0.3574], ["O", "2a", 0.6654, 0, 0.9398], ["O", "2a", 0.6946, 0, 0.7358], ["O", "2a", 0.7924, 0, 0.356], ["O", "2a", 0.8907, 0, 0.9834], ["O", "2a", 0.9214, 0, 0.7829]], "relaxed_in": "r²SCAN", "starting_structure": "a calculated one from the Materials Project"}, "values": {"mean_charges_e": {"Ti": 2.34, "Nb": 2.91, "O": -1.16}, "charges_of_unlike_sites_e": {"Nb1": 2.92, "Nb2": 2.88, "Nb3": 2.98, "Nb4": 2.87, "Nb5": 2.87, "Nb6": 2.92, "O1": -1.22, "O2": -1.09, "O3": -1.11, "O4": -1.27, "O5": -1.11, "O6": -1.11, "O7": -1.11, "O8": -1.2, "O9": -1.2, "O10": -1.13, "O11": -1.11, "O12": -1.13, "O13": -1.29, "O14": -1.1, "O15": -1.09, "O16": -1.23, "O17": -1.22, "O18": -1.2, "O19": -1.12, "O20": -1.22, "O21": -1.22}, "mean_basin_volumes_Å3": {"Ti": 7.2, "Nb": 9.3, "O": 15.0}}, "ground_state": {"method": "r²SCAN", "program": "our DFT code", "energy_above_hull_meV_per_atom": 9, "magnetic_order": "none"}, "notes_on_the_results": {"notes": ["The basins leave out 2% of the cell, where the density is under 0.001 electrons per bohr³."]}, "run_times": {"this_property": ["Our DFT code, r²SCAN single point with Bader charges (30 atoms, 120 k-points): 28 s on 16 vCPUs (AMD EPYC)."]}}